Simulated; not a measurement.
{"formula": "Ba2MnPd3As4", "space_group": "P-4m2", "property": "relaxed structure and formation energy", "method": {"name": "r²SCAN", "program": "dft", "known_error": "On magnetic metals in our tests, it missed measured formation enthalpies by 0.08 eV per atom and volumes by 2% on average. Its competing phases and elements may have used any of our builds. Put on one zero, their energies agreed within 0.13 meV per atom in nine of ten, but about one magnetic run in fifty ended in another state."}, "notes": ["A learned potential took the relaxation's first steps, and DFT finished it. No distortion of lower symmetry was looked for, except any that an order of spins or orbitals brings, so the crystal may be unstable against one.", "The hull is built from a list of measured and predicted phases of these elements, in the same method. Most of those were relaxed by a learned potential and then loosely by DFT, which in a few left the potential's cell as it was.", "In our tests the cohesive energies of 22 transition metals missed by 0.4 eV per atom on average, and a compound carries its elements' errors in proportion.", "The states at the Fermi level are averaged over about 0.1 eV.", "A label such as Pd1 counts that element's sites, in the structure's order.", "Our list of phases has no other structure of this formula, so none was compared.", "r²SCAN can give a metal moments that are too large, or that the real one lacks, and can choose the wrong order."], "structure": {"cell": {"a": 4.519, "c": 10.475}, "sites": [["Ba", "2g", 0, 0.5, 0.2561], ["Mn", "1a", 0, 0, 0], ["Pd", "1b", 0.5, 0.5, 0], ["Pd", "2g", 0, 0.5, 0.6125], ["As", "1c", 0.5, 0.5, 0.5], ["As", "1d", 0, 0, 0.5], ["As", "2g", 0, 0.5, 0.8706]], "relaxed_in": "r²SCAN", "before_relaxation": {"source": "a calculated one from the Alexandria database", "space_group": "P-4m2", "cell": {"a": 4.535, "c": 10.521}, "sites": [["Ba", "2g", 0, 0.5, 0.2544], ["Mn", "1a", 0, 0, 0], ["Pd", "1b", 0.5, 0.5, 0], ["Pd", "2g", 0, 0.5, 0.6163], ["As", "1c", 0.5, 0.5, 0.5], ["As", "1d", 0, 0, 0.5], ["As", "2g", 0, 0.5, 0.8731]]}}, "values": {"formation_energy_eV_per_atom": -0.854, "energy_above_hull_meV_per_atom": 33, "cohesive_energy_eV_per_atom": 3.96, "band_gap_eV": 0.0, "states_at_fermi_level_per_eV_per_atom": 0.4, "unenhanced_sommerfeld_coefficient_mJ_per_K2_per_mol_of_atoms": 0.94, "density_g_per_cm3": 7.36, "volume_Å3_per_atom": 21.39, "magnetic_order": "antiferromagnetic", "kind_of_order_is_decided_in_this_method": true, "net_moment_μB_per_formula_unit": 0.0, "dimensions_of_bonding": 3, "is_polar": false, "nearest_neighbours_Å": {"Pd–As": 2.55, "Mn–As": 2.64, "Ba–As": 3.41}, "neighbours": {"Ba": "8 As (4 at 3.41 and 4 at 3.46 Å) [1 more As at 4.04 Å]", "Mn": "4 As at 2.64 Å and 4 Pd at 3.20 Å [MnAs₄ tetrahedron, angles 105 to 118°]", "Pd1": "4 As at 2.64 Å and 4 Mn at 3.20 Å [PdAs₄ tetrahedron, angles 105 to 118°]", "Pd2": "5 As (4 at 2.55 and 1 at 2.70 Å) [distorted PdAs₅ square pyramid]", "As1 and As2": "4 Pd at 2.55 Å and 4 Ba at 3.41 Å", "As3": "2 Mn at 2.64 Å, 3 Pd (2 at 2.64 and 1 at 2.70 Å) and 4 Ba at 3.46 Å"}, "shortest_distances_of_other_pairs_Å": {"Ba–Pd": 3.48, "Ba–Mn": 3.51, "Pd–Pd": 3.97}, "lowest_mixture_of_other_formulas": [{"formula": "BaPd2As2", "space_group": "I4/mmm", "share_of_atoms": 0.75, "formation_energy_eV_per_atom": -0.852, "structure_is_from": "the Materials Project"}, {"formula": "BaMn2As2", "space_group": "I4/mmm", "share_of_atoms": 0.25, "formation_energy_eV_per_atom": -0.992, "structure_is_from": "the Materials Project"}], "energy_above_that_mixture_meV_per_atom": 33}, "notes_on_the_results": {"notes": ["Through its 8 As, Ba shares faces with 4 Ba and 5 Pd, edges with 4 Ba, 2 Mn and 2 Pd, and corners with 4 Ba, 4 Mn and 8 Pd. Through its 4 As, Mn shares edges with 4 Ba and 4 Pd, and corners with 8 Ba, 4 Mn (Mn–As–Mn 118°) and 4 Pd. Through its 4 As, Pd1 shares edges with 4 Ba and 4 Mn, and corners with 8 Ba and 8 Pd (Pd–As–Pd 118 to 121°). Through its 5 As, Pd2 shares faces with 5 Ba, edges with 4 Pd, and corners with 4 Ba, 2 Mn and 6 Pd (Pd–As–Pd 121 to 125°).", "The formation energy is relative to bcc Ba, antiferromagnetic δ-Mn (lower in r²SCAN than its usual form), fcc Pd (ferromagnetic in r²SCAN, unlike the real metal; the moments lower that metal by about 10 meV per Pd atom) and black As (not its usual form)."]}, "run_times": {"relaxation_and_ground_state": ["The learned potential PET-OMat, first guess at the structure, which DFT may not use (10 atoms): 10 s on 4 vCPUs (AMD EPYC).", "r²SCAN single point, 5 runs (spin-polarised): from 16 s (10 atoms, 75 k-points) to 44 s (20 atoms, 72 k-points, light settings) on 4 vCPUs (AMD EPYC), summing to 2.7 min.", "r²SCAN single point, 5 runs (spin-polarised): from 16 s (20 atoms, 72 k-points, light settings) to 37 s (20 atoms, 256 k-points) on 16 vCPUs (AMD EPYC), summing to 1.8 min.", "r²SCAN relaxation, 2 runs (spin-polarised): 16 s (10 atoms, 192 k-points, 5 steps) and 63 s (20 atoms, 256 k-points, 4 steps) on 16 vCPUs (AMD EPYC).", "r²SCAN single point with band energies (20 atoms, 256 k-points, bands at 75 k-points, spin-polarised): 93 s on 16 vCPUs (AMD EPYC).", "Together these used 87 vCPU-minutes."]}}